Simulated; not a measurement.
{"formula": "V2O5", "space_group": "Pmmn", "property": "pair of antisites", "of": {"defect": "O and V on each other's sites", "charge": 0}, "method": {"name": "r²SCAN+rVV10 supercell, relaxed in a fixed cell", "program": "dft", "known_error": "It wasn't checked against measurement; in seven tests a larger cell changed it by up to 0.34 eV, and may change it by more where the two atoms aren't neighbours or leave their sites."}, "notes": ["Those differ slightly, which adds to the error of any difference between the runs, and can by itself fail a check.", "Only the neutral defect was calculated, though in a crystal with a gap a charged one may cost less.", "An element's sites are numbered in the order in which the structure lists them.", "The remaining notes are on the crystal's structure and ground state.", "A real form can lie above another if it is made at high pressure or temperature. DFT can also misrank two forms, as r²SCAN puts rutile above anatase, and hcp Co above bcc.", "In our tests on thirteen oxides of pentavalent V, the gap in r²SCAN was from 13% narrower than the measured one to 30% wider, and more often wider."], "caution": "The crystal's structure or ground state is in some doubt; see the notes after the results.", "values": {"energy_to_exchange_two_nearby_atoms_eV": null}, "structure": {"origin_choice": 2, "cell": {"a": 3.535, "b": 11.564, "c": 4.222}, "sites": [["V", "4e", 0.25, 0.1018, 0.1118], ["O", "2a", 0.25, 0.25, 1.0064], ["O", "4e", 0.25, 0.1032, 0.4852], ["O", "4e", 0.25, 0.5687, 0.9962]], "relaxed_in": "r²SCAN+rVV10", "starting_structure": "a calculated one from the Materials Project"}, "ground_state": {"method": "r²SCAN+rVV10", "program": "dft", "energy_above_hull_meV_per_atom": 13, "magnetic_order": "none"}, "notes_on_the_results": {"notes": ["Its energy isn't settled. With both atoms back on their own sites, the supercell doesn't return to the crystal's state, but stays 3.50 eV above it. It changes the moments of atoms over 5.0 Å away by up to 0.6 μB, so either its own holes or electrons have settled far from it, or the whole supercell has turned magnetic. In a supercell of 112 atoms that repeats every 11.0 Å, the calculation gave 5.85 eV for the exchange of O3–V (1.87 Å). Relaxed again without the swap, the supercell stays 3.50 eV above the undistorted crystal, so the swap is set against the undistorted one, with only 0.05 eV taken off for that. The cell's net moment changed by 2.00 μB. A lone swap's energy in this crystal may be very different, so nothing here counts as a value. A learned potential (PET-OMat) finds the crystal itself ready to distort, which may be its own error, so DFT started from the undistorted crystal. Other minima weren't looked for, and one may be lower.", "The remaining notes are on the crystal's structure and ground state.", "The crystal's relaxation moved far from the starting structure.", "The crystal lies 13 meV per atom above another structure of this formula, one from our own calculations in space group P4/n."]}, "run_times": {"this_property": ["The learned potential PET-OMat, relaxations of a supercell with an antisite pair, 2 runs (112 atoms, 4 defect positions): 2.5 to 2.6 min each on 16 vCPUs (AMD EPYC).", "r²SCAN+rVV10 relaxation in a fixed cell, 17 runs (112 atoms, 4 k-points): from 45 s (7 steps) to 4.9 min (spin-polarised, 21 steps) on 16 vCPUs (AMD EPYC), summing to 45 min.", "r²SCAN+rVV10 single point, 17 runs (112 atoms): from 35 s (4 k-points, spin-polarised) to 3.9 min (16 k-points, spin-polarised) on 16 vCPUs (AMD EPYC), summing to 21 min.", "r²SCAN+rVV10 single point, 2 runs (14 atoms): 7 s (32 k-points) and 12 s (128 k-points) on 4 vCPUs (AMD EPYC).", "r²SCAN+rVV10 single point (112 atoms, 4 k-points, spin-polarised): 3.1 min on 16 vCPUs (AMD EPYC).", "Together these used 20 vCPU-hours.", "Its runs, timed or not, include those on the perfect crystal."]}}